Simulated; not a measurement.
{"formula": "AgMg2GaS4", "space_group": "I-42m", "property": "surface energy and band edges", "of": {"face": "(0 0 1)", "termination": "half a plane of Mg, with 2 S at 1.36 Å beneath it as cut"}, "method": {"name": "r²SCAN on a slab, with HSE06 for the band edges that are marked so", "program": "dft", "known_error": "In our tests on ten faces, ionisation energies were on average 0.4 eV off in HSE06 and 0.8 in r²SCAN, and up to 1.1 and 1.7 too low (MgO), and seven faces' affinities 0.3 and 0.4 eV off on average, and up to 0.9 and 1.2; the surface energy is untested."}, "notes": ["The band edges are the crystal's own, and leave out the face's states in the gap.", "The cut leaves half of one plane on each side, and a face that ends in a whole plane can have very different values.", "The cut breaks 12.2 Mg–S (2.45 Å) bonds per nm², for the two new faces together.", "The slab is bare and stoichiometric. A learned potential (PET-OMat) chose its cut and starting positions, from which r²SCAN relaxed it, with its middle held. A reconstruction may have been missed.", "The remaining notes are on the crystal's structure and ground state.", "r²SCAN puts Cu's and Ag's filled d levels too high, so such a compound's gap is typically 0.6 to 1.1 eV too narrow, and can close."], "caution": "Some of these results are doubtful; see the notes after them.", "structure": {"cell": {"a": 5.737, "c": 10.749}, "sites": [["Ag", "2a", 0, 0, 0], ["Mg", "4d", 0, 0.5, 0.25], ["Ga", "2b", 0, 0, 0.5], ["S", "8i", 0.2285, 0.2285, 0.3763]], "relaxed_in": "r²SCAN", "starting_structure": "a calculated one from the Alexandria database", "slab": {"atoms": 32, "thickness_A": 21.5, "surface_cell": {"a": 5.74, "b": 5.74, "gamma": 90.0}}}, "values": {"surface_energy_J_per_m2": 0.88, "ionisation_energy_eV": 7.33, "electron_affinity_eV": 4.7, "ionisation_energy_hse06_eV": 7.87, "electron_affinity_hse06_eV": 4.6, "gap_at_face_eV": 2.02, "filled_surface_states_above_valence_top_eV": 0.61, "tensile_surface_stress_averaged_over_directions_N_per_m": -1.0, "outer_atoms_move_out_from_slab_middle_A": {"Mg": -1.99}}, "ground_state": {"method": "r²SCAN", "program": "dft", "energy_above_hull_meV_per_atom": 12, "magnetic_order": "none"}, "notes_on_the_results": {"notes": ["Relaxing moves Mg atoms by up to 2.0 Å, so the values are of a face that has rearranged, and may no longer end as it was cut."]}, "run_times": {"this_property": ["The learned potential PET-OMat, first guess at the structure, which DFT may not use (8 atoms): 7 s on 4 vCPUs (AMD EPYC).", "The learned potential PET-OMat, screening and relaxations of candidate slabs, 3 runs (at most 128 atoms): from 57 s (1 face) to 4.8 min (13 faces) on 16 vCPUs, summing to 6.9 min.", "r²SCAN single point, 5 runs (cell with vacuum): from 16 s (40 atoms, 9 k-points) to 49 s (32 atoms, 100 k-points) on 16 vCPUs (AMD EPYC), summing to 2.5 min.", "r²SCAN single point, 11 runs: from 9 s (8 atoms, 80 k-points) to 70 s (8 atoms, 1,300 k-points) on 4 vCPUs, summing to 5.6 min.", "r²SCAN relaxation in a fixed cell (24 atoms, 9 k-points, cell with vacuum, 5 steps): 38 s on 4 vCPUs (Intel Xeon 6975P-C).", "r²SCAN relaxation in a fixed cell, 5 runs (cell with vacuum): from 12 s (24 atoms, 9 k-points, 6 steps) to 45 s (64 atoms, 6 k-points, 5 steps) on 16 vCPUs (AMD EPYC), summing to 2.1 min.", "r²SCAN single point with band energies, 3 runs (cell with vacuum): from 35 s (32 atoms, 16 k-points, bands at 28 k-points) to 91 s (64 atoms, 8 k-points, bands at 18 k-points) on 16 vCPUs (AMD EPYC), summing to 3.0 min.", "r²SCAN single point with band energies (8 atoms, 75 k-points, bands at 1 k-point): 6 s on 4 vCPUs (AMD EPYC).", "HSE06 single point with band energies (8 atoms, 75 k-points, bands at 1 k-point): 18 s on 16 vCPUs (AMD EPYC).", "HSE06 single point, 3 runs (cell with vacuum): from 1.8 min (24 atoms, 4 k-points) to 12 min (48 atoms, 3 k-points) on 16 vCPUs (AMD EPYC), summing to 17 min.", "Together these used 8.8 vCPU-hours.", "These runs were for 4 cuts of its faces together."]}}